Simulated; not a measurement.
{"formula": "AgMgGaSe3", "space_group": "Cm", "property": "a calculation that gave no result", "of": {"calculation": "a switching path"}, "method": {"name": "a switching path, for the crystal as relaxed in r²SCAN+rVV10", "program": "The DFT code for the ground state"}, "notes": ["The remaining notes are on the crystal's structure and ground state.", "r²SCAN+rVV10 puts Cu's and Ag's filled d levels too high, so such a compound's gap is typically 0.6 to 1.1 eV too narrow, and can close."], "structure": {"cell": {"a": 13.7, "b": 4.051, "c": 6.013, "beta": 115.65}, "sites": [["Ag", "2a", 0, 0, 0], ["Mg", "2a", 0.3271, 0, 0.3167], ["Ga", "2a", 0.6588, 0, 0.6695], ["Se", "2a", 0.1665, 0, 0.4377], ["Se", "2a", 0.4977, 0, 0.7179], ["Se", "2a", 0.8182, 0, 0.0538]], "relaxed_in": "r²SCAN+rVV10", "starting_structure": "a calculated one, made by putting other elements into a structure from the Materials Project or the Crystallography Open Database and relaxing it with the learned potential PET-OMat"}, "ground_state": {"method": "r²SCAN+rVV10", "program": "dft", "energy_above_hull_meV_per_atom": 37, "magnetic_order": "none"}, "notes_on_the_results": {"notes": ["The polarisation would be the change from a reference, a non-polar structure halfway to the reversed crystal, and each one that DFT was given couldn't be relaxed, or changed too far as it relaxed. The search found only far references, which take a large shear, or a shift of over 1.2 Å for some atom or 0.56 Å as a root mean square. A real crystal may well not switch by so long a route. Of three far references that were found, DFT was given only the nearest two."]}, "run_times": {"this_calculation": ["The learned potential PET-OMat, screening of polarisation-switching paths (6 atoms, 3 paths): 25 s on 4 vCPUs (AMD EPYC).", "r²SCAN+rVV10 relaxation, 4 runs (6 atoms): from 12 s (144 k-points, 6 steps) to 34 s (128 k-points, 26 steps) on 16 vCPUs (AMD EPYC), summing to 99 s.", "r²SCAN+rVV10 single point, 2 runs (6 atoms): 8 s (294 k-points) and 15 s (640 k-points) on 16 vCPUs (AMD EPYC).", "Together these used 34 vCPU-minutes."]}}